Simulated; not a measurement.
{"material": "amorphous Ta₅₁Si₃₁Ti₁₀Ga₈ oxide", "family": "optical oxide films and glasses", "design": {"base": "Ta", "second": "Ga", "second_percent": 8, "third": "Si", "third_percent": 31, "fourth": "Ti", "fourth_percent": 10}, "nominal_atomic_percent": {"Ga": 2.49, "O": 68.9, "Si": 9.64, "Ta": 15.86, "Ti": 3.11}, "method": "One cell of this glass, which learned potentials quenched from the melt and DFT then relaxed. One cell's values scatter about the glass's. Springs kept the hot anions from pairing. So fast a quench leaves more disorder than a real glass has, and the composition may really crystallise or unmix. VASP then calculated the cells in r²SCAN+rVV10 at one k-point, without spin. A cell counts as relaxed if no force is over 0.15 eV/Å. A learned potential proposes how the ions follow a strain or a field, and directions in which it slides are pinned. That can leave one cell's modulus a fifth too high. The moduli are Voigt's averages, an upper bound. Neighbours are counted within 1.32 times the cation's usual distance to its three nearest anions, and their means are over the cations. The mean bond length averages each kind of bond's median. The formation energy is from the elements' crystals and molecules, whose runs had their own cutoff and k-meshes, with no correction. The electrons' responses are plain r²SCAN's. The spectrum is of independent electrons on a finer mesh, with the empty bands raised by HSE06's shift. Tauc's line is fitted where α is 30,000 to 200,000 per cm, and no gap is given where it ends well below the cells' lowest transitions. The index is at 633 nm, from ε∞ in a finite field, with that spectrum's dispersion.", "check_against_measurements": {"summary": "Against measurements on dense films and bulk glasses of oxides and oxynitrides, this method's mean error, and its root-mean-square error in a change, were: density 1% low and 5% (45 cases); Young's modulus 18% low and 21% (29 cases); index 1% high and 3% (34 cases); dielectric constant κ 3% low and 37% (76 cases); Tauc gap 13% low and 23% (31 cases, and 1 with no value). Over amorphous materials of all sorts, they were 1% high and 2% for 50 bond lengths, and 1% high and 13% for 53 coordination numbers. No formation energy or thermal conductivity was compared.", "properties": {"density": {"bar": "met", "least_change_taken_as_resolved": "12%"}, "Young's modulus": {"bar": "missed, with an error in a change of 21% (23% among films), against a bar of 11% and 64% for predicting no change", "least_change_taken_as_resolved": "26%"}, "refractive index": {"bar": "missed, with an error in a change of 4.1% among films, against a bar of 3.5% and 19% for predicting no change", "least_change_taken_as_resolved": "7%"}, "dielectric constant κ": {"bar": "missed, with an error in a change of 37% (45% among films), against a bar of 15% and 90% for predicting no change", "least_change_taken_as_resolved": "57%"}, "Tauc gap": {"bar": "missed, with an error in a change of 23%, against a bar of 9% and 39% for predicting no change", "least_change_taken_as_resolved": "26%"}, "mean bond length": {"bar": "missed, with an error in a change of 2.7% among films, against a bar of 2% and 22% for predicting no change", "least_change_taken_as_resolved": "4%"}, "mean coordination number": {"bar": "missed, with an error in a change of 13% (15% among films), against a bar of 10% and 69% for predicting no change", "least_change_taken_as_resolved": "17%"}}}, "atoms_in_the_cell": {"Ga": 2, "O": 69, "Si": 10, "Ta": 16, "Ti": 3}, "density_g_per_cm3": 5.888, "youngs_modulus_gpa": 111.417, "mean_coordination": 5.032, "mean_bond_length_angstrom": 1.861, "formation_energy_ev_per_atom": -2.972, "static_dielectric_constant": 12.831, "refractive_index": 1.984, "tauc_gap_ev": 4.505, "bulk_modulus_gpa": 75.831, "shear_modulus_gpa": 44.385, "electronic_dielectric_constant": 3.796, "hse06_gap_between_levels_at_gamma_ev": 4.054, "failures": [], "structure_from_the_learned_potential": {"cubic_cell_side_angstrom": 10.902, "positions_angstrom": {"Ga": [[6.381, 6.553, 6.141], [6.812, 4.402, 0.149]], "O": [[1.27, 6.679, 2.044], [0.237, 10.792, 4.441], [6.511, 6.483, 4.326], [4.38, 0.843, 5.077], [4.785, 2.021, 2.117], [1.369, 0.256, 10.637], [8.643, 0.046, 2.722], [0.152, 0.795, 1.934], [9.031, 10.856, 5.688], [9.588, 4.496, 0.755], [8.287, 6.681, 2.285], [2.417, 0.802, 3.127], [7.988, 10.289, 8.854], [8.04, 4.417, 3.889], [5.94, 4.869, 1.709], [1.313, 9.381, 2.536], [2.46, 2.462, 5.487], [7.069, 0.227, 0.67], [9.145, 2.498, 2.446], [5.144, 8.159, 6.05], [5.888, 10.235, 3.648], [7.17, 2.578, 0.495], [0.001, 3.609, 6.119], [1.555, 7.642, 4.729], [3.77, 6.467, 3.28], [7.942, 8.492, 0.145], [0.162, 4.353, 3.521], [5.66, 0.83, 9.28], [0.693, 10.146, 8.249], [6.158, 4.096, 9.339], [1.737, 2.623, 0.822], [4.634, 10.671, 0.911], [0.157, 6.374, 6.631], [5.029, 6.298, 7.558], [1.442, 7.843, 10.599], [7.932, 8.69, 4.114], [6.563, 10.458, 6.145], [8.376, 2.846, 6.18], [3.385, 4.569, 8.836], [4.607, 2.554, 7.26], [2.634, 1.05, 8.527], [10.171, 2.114, 10.881], [7.98, 6.929, 7.005], [2.504, 7.607, 7.131], [5.138, 3.616, 4.131], [10.048, 5.754, 8.933], [1.091, 3.352, 9.303], [4.301, 10.241, 7.15], [10.057, 7.082, 0.558], [1.953, 10.822, 6.173], [4.145, 2.598, 10.529], [2.775, 3.676, 3.316], [2.261, 5.313, 5.657], [10.496, 1.329, 7.146], [3.404, 4.874, 0.981], [6.142, 8.071, 2.203], [10.23, 8.754, 6.577], [9.399, 3.28, 8.464], [7.025, 1.604, 4.33], [3.884, 7.245, 9.673], [3.494, 8.347, 1.223], [3.023, 9.513, 9.488], [9.528, 10.552, 0.031], [3.764, 9.14, 3.731], [7.677, 5.938, 10.669], [9.647, 8.406, 9.139], [1.043, 5.249, 10.777], [6.259, 4.566, 6.367], [5.815, 8.808, 8.703]], "Si": [[1.001, 10.874, 3.065], [0.673, 1.462, 0.533], [0.69, 6.688, 0.529], [7.226, 7.477, 3.293], [9.784, 2.756, 6.975], [8.792, 9.443, 10.029], [2.992, 8.25, 10.578], [1.848, 10.682, 9.185], [8.442, 7.024, 0.648], [1.604, 6.744, 6.088]], "Ta": [[9.675, 7.237, 7.657], [3.734, 2.037, 3.645], [10.894, 10.517, 6.392], [4.192, 8.01, 7.922], [7.81, 10.633, 4.379], [3.235, 1.139, 6.733], [8.692, 1.034, 1.102], [6.986, 3.348, 4.963], [9.47, 4.247, 2.613], [4.341, 4.84, 2.639], [10.387, 4.135, 9.834], [2.653, 3.814, 10.488], [5.477, 1.361, 0.299], [5.017, 4.261, 7.96], [2.337, 7.863, 3.052], [6.296, 10.461, 8.082]], "Ti": [[1.359, 3.905, 4.974], [4.894, 9.812, 5.227], [4.944, 9.4, 2.211]]}}, "structure_relaxed_by_dft": {"cubic_cell_side_angstrom": 10.877, "positions_angstrom": {"Ga": [[6.319, 6.541, 6.105], [6.819, 4.383, 0.131]], "O": [[1.242, 6.69, 2.053], [0.217, 10.876, 4.459], [6.426, 6.454, 4.272], [4.362, 0.822, 5.066], [4.813, 1.919, 2.121], [1.373, 0.249, 10.632], [8.688, 0.05, 2.766], [0.133, 0.832, 1.934], [8.994, 10.771, 5.745], [9.512, 4.512, 0.739], [8.266, 6.624, 2.27], [2.405, 0.809, 3.108], [7.987, 10.305, 8.838], [8.018, 4.43, 3.934], [5.944, 4.83, 1.704], [1.259, 9.379, 2.569], [2.426, 2.436, 5.46], [7.049, 0.201, 0.795], [9.089, 2.554, 2.445], [5.082, 8.128, 6.023], [5.888, 10.189, 3.618], [7.176, 2.541, 0.455], [10.87, 3.612, 6.097], [1.574, 7.629, 4.754], [3.756, 6.497, 3.296], [7.927, 8.501, 0.153], [0.16, 4.366, 3.495], [5.653, 0.824, 9.26], [0.68, 10.115, 8.253], [6.183, 4.056, 9.286], [1.76, 2.624, 0.828], [4.62, 10.591, 0.803], [0.144, 6.322, 6.609], [5.009, 6.286, 7.551], [1.452, 7.804, 10.549], [7.913, 8.636, 4.08], [6.537, 10.397, 6.093], [8.351, 2.799, 6.185], [3.379, 4.594, 8.831], [4.586, 2.551, 7.206], [2.639, 1.043, 8.512], [10.156, 2.136, 10.861], [7.939, 6.925, 6.94], [2.486, 7.556, 7.175], [5.137, 3.593, 4.109], [10.005, 5.742, 8.906], [1.109, 3.35, 9.286], [4.3, 10.197, 7.142], [10.022, 7.082, 0.546], [1.975, 10.728, 6.156], [4.174, 2.642, 10.555], [2.798, 3.685, 3.296], [2.276, 5.283, 5.657], [10.504, 1.329, 7.137], [3.395, 4.923, 1.002], [6.127, 8.03, 2.138], [10.255, 8.698, 6.535], [9.385, 3.265, 8.449], [7.023, 1.572, 4.319], [3.939, 7.237, 9.689], [3.456, 8.339, 1.248], [3.025, 9.477, 9.455], [9.513, 10.551, 0.037], [3.755, 9.165, 3.696], [7.608, 5.964, 10.61], [9.612, 8.388, 9.103], [1.018, 5.232, 10.773], [6.244, 4.56, 6.345], [5.853, 8.779, 8.646]], "Si": [[0.976, 0.008, 3.073], [0.683, 1.475, 0.532], [0.679, 6.683, 0.533], [7.185, 7.439, 3.257], [9.769, 2.745, 6.962], [8.782, 9.441, 10.003], [3.001, 8.223, 10.565], [1.849, 10.657, 9.176], [8.408, 7.016, 0.623], [1.603, 6.712, 6.1]], "Ta": [[9.631, 7.201, 7.626], [3.742, 2.026, 3.625], [0.001, 10.483, 6.39], [4.177, 8.025, 7.926], [7.797, 10.586, 4.384], [3.217, 1.131, 6.711], [8.688, 1.047, 1.143], [6.967, 3.32, 4.969], [9.417, 4.317, 2.616], [4.343, 4.868, 2.655], [10.361, 4.122, 9.828], [2.663, 3.837, 10.481], [5.493, 1.342, 0.281], [5.006, 4.258, 7.94], [2.323, 7.871, 3.058], [6.306, 10.446, 8.034]], "Ti": [[1.349, 3.895, 4.947], [4.853, 9.778, 5.184], [4.962, 9.398, 2.156]]}}, "run_times": ["melt and quench on the learned potential PET-MAD-S 1.6 (with VASP's single points, to correct its pressure), 6 runs (96 to 100 atoms): 7,118 to 7,657 s each on 4 vCPUs (AMD EPYC).", "r²SCAN+rVV10 relaxation in VASP, 6 runs (96 to 100 atoms): 1,536 to 2,995 s each on 16 vCPUs (AMD EPYC, Intel Xeon).", "r²SCAN response to a field in VASP, 4 runs (96 to 100 atoms): 1,086 to 2,552 s each on 16 vCPUs (AMD EPYC, Intel Xeon).", "r²SCAN response to a field in VASP (again, by damped steps, as the Born charges had missed their sum rule) (100 atoms): 2,189 s on 16 vCPUs (Intel Xeon).", "r²SCAN+rVV10 force constants in VASP, 4 runs (96 to 100 atoms): 1,283 to 1,474 s each on 16 vCPUs (AMD EPYC).", "r²SCAN+rVV10 elastic constants in VASP, 4 runs (96 to 100 atoms): 1,887 to 3,533 s each on 16 vCPUs (AMD EPYC, Intel Xeon).", "HSE06 levels in VASP, 4 runs (96 to 100 atoms): 169 to 266 s each on 16 vCPUs (AMD EPYC).", "r²SCAN optical spectrum in VASP, 4 runs (96 to 100 atoms): 806 to 955 s each on 16 vCPUs (AMD EPYC, Intel Xeon).", "r²SCAN+rVV10 elastic constants in VASP, with no result, 2 runs: 2,260 to 2,802 s each on 16 vCPUs (AMD EPYC)."]}